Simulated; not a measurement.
{"formula": "Cr2As", "space_group": "P-62m", "property": "dilute substitutional solute", "of": {"solute": "Sn"}, "method": {"name": "r²SCAN supercell, relaxed in a fixed cell and corrected for its strain", "program": "dft", "known_error": "In pure non-magnetic metals, plain r²SCAN missed 22 measured heats of solution by 0.13 eV on average and up to 0.5, 32 changes of volume by 0.6 Å³ and up to 3.8, with transition metals' the worst, and 18 bindings with a vacancy by 0.07 eV and up to 0.2, and all three heats at saturation were 0.3 to 0.7 eV too high; no compound was checked; no magnet was checked in this functional."}, "notes": ["One atom of Sn took the place of one of As or Cr in a ferrimagnetic supercell of 54 atoms that repeats every 9.9 Å, and the atoms were relaxed in the fixed cell. Each of four unlike sites was calculated.", "An element's sites are numbered in the order in which the structure lists them.", "The remaining notes are on the crystal's structure and ground state.", "A real form can lie above another if it is made at high pressure or temperature. DFT can also misrank two forms, as r²SCAN puts rutile above anatase, and hcp Co above bcc.", "r²SCAN puts the magnetic metals Cr, Fe and Co too low in energy beside many of their compounds, so one that has been made can seem unstable, most of all where that element is among its competing phases.", "r²SCAN can give a metal moments that are too large, or that the real one lacks, and can choose the wrong order.", "r²SCAN's large moments on Cr made several metals' volumes over 5% too large in our tests."], "caution": "The crystal's structure or ground state is in some doubt; see the notes after the results.", "values": {"replaces": "As", "site": ["As", "1a", 0, 0, 0], "heat_of_solution_from_its_element_eV": 0.89, "chemical_potential_of_the_replaced_atom_for_that_heat_from_its_element_eV": -0.81, "heat_of_solution_at_saturation_eV": 0.89, "change_of_volume_Å3_per_solute_atom": 13.3}, "structure": {"cell": {"a": 6.504, "c": 3.744}, "sites": [["Cr", "3f", 0.4007, 0, 0], ["Cr", "3g", 0.7495, 0, 0.5], ["As", "1a", 0, 0, 0], ["As", "2d", "1/3", "2/3", 0.5]], "relaxed_in": "r²SCAN", "starting_structure": "a calculated one from the Materials Project"}, "ground_state": {"method": "r²SCAN", "program": "dft", "energy_above_hull_meV_per_atom": 89, "magnetic_order": "ferrimagnetic"}, "notes_on_the_results": {"notes": ["Its heat of solution on As1 is 0.89 eV, counted from grey Sn (space group Fd-3m). By these energies the host lies above a mixture of other phases, and so can't grow in equilibrium. The conditions that those would set stand in for its growth, with a chemical potential, counted from the element at 0 K, of −0.81 eV for As. The heat would be 0.92 eV on As2, 1.51 eV on Cr1 and 2.23 eV on Cr2. None of the compounds of Sn that were calculated would form first in that growth, so the heat at saturation is the same. The higher the heat at saturation, the less dissolves. The host lies 89 meV per atom above its competing phases of other formulas, and is taken as level with them for the chemical potentials, which is a convention: setting them by the host and some of those phases could move a heat by many times that much. r²SCAN puts grey tin about 0.1 eV too low beside the metal, which raises a heat that is counted from it.", "With the Sn on As1, relaxing moves the nearest atoms: 9 Cr by 0.14 Å outwards. The Sn stays on the site, and as nearest neighbours has 9 Cr at 2.63 to 2.74 Å. By the cell's stress and the host's bulk modulus, each atom of Sn would swell the crystal by 13.3 Å³, or 87% of a mean atom's volume. For the fixed cell's strain, 0.04 eV has been taken off its energy there. For a large misfit, larger cells changed the heats by up to 0.2 eV in our three tests, and may change them by more. The Sn has next to no moment. It changes the crystal's net moment by −0.20 μB.", "On As2 the Sn would change the volume by +10.9 Å³, has next to no moment, and has 9 Cr at 2.62 to 2.79 Å. On Cr1 it would change the volume by +7.4 Å³, has a moment of 0.12 μB along the host's, and has 6 Cr at 2.78 to 2.91 Å and 5 As at 2.86 to 3.11 Å. On Cr2 it would change the volume by +15.4 Å³, has next to no moment, and has 4 As at 2.72 to 2.87 Å and 8 Cr at 2.80 to 2.97 Å.", "No site between the atoms was calculated. Each cell was relaxed again after the Sn had been pushed 0.3 Å off its place, so that no symmetry could hold it. That gained no more than 0.02 eV. A lower form may still have been missed. Zero-point motion and the entropy of vibrations are left out.", "The remaining notes are on the crystal's structure and ground state.", "Another structure of this formula, a measured one (COD 9008330) in space group P4/nmm, lies 16 meV per atom below the crystal."]}, "run_times": {"this_property": ["Choice of a supercell: 3 s on 16 vCPUs (AMD EPYC).", "r²SCAN single point, 7 runs (spin-polarised): from 43 s (9 atoms, 1,050 k-points) to 11 min (54 atoms, 175 k-points) on 16 vCPUs, summing to 33 min.", "r²SCAN relaxation in a fixed cell, 12 runs (54 atoms, 3×3×3 k-mesh, spin-polarised): from 46 s (4 steps) to 6.1 min (5 steps) on 16 vCPUs, summing to 44 min.", "Together these used 21 vCPU-hours.", "Its runs, timed or not, include those on the perfect crystal, but not any shared ones behind its elements' energies and its competing phases."]}}